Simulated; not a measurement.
{"formula": "PdCuAl2", "space_group": "Fm-3m", "property": "orbital make-up of the electronic states", "method": {"name": "r²SCAN, with Löwdin's projections of the states", "program": "our DFT code", "known_error": "In our tests on 61 crystals, our DFT code and VASP agreed within 0.05 eV on a centre and 1 point on a share nine times in ten, but another choice of orbitals often changes a share by 10 to 60% of itself, and typically moves a centre by 0.1 eV, or by 0.3 for an early metal's d and 0.7 for a metal's p."}, "notes": ["Our DFT code projects the states on free atoms' orbitals, made orthogonal by Löwdin's method, and our own script averages over energy, so counts and shares are approximate.", "A shell's centre is the mean energy of the middle 80% of its filled states, over all its element's atoms, and its marks are the means around their 10% and 90% points. Its count includes its share of the bonds, so a formally empty shell has one too.", "Energies are from the Fermi level, and states are counted down to −12 eV, or −17 for Al 3p. A shell may have gaps between its marks, so its centre is a mean and needn't be a level. Weight in a distant band can pull a mark far out, and the centre too.", "Densities of states are of both spins, and are converged to about 5%, except beside narrow peaks and in dips. Those at the Fermi level are averaged over about 0.1 eV, so beside a steep edge they take in its tail.", "The rest of the states lies in shells that aren't named, such as most elements' outer s, or in no orbital, as between the atoms. Most metals' empty p shells aren't projected on, so their neighbours' counts and shares take in part of that weight."], "structure": {"cell": {"a": 6.014}, "sites": [["Pd", "4a", 0, 0, 0], ["Cu", "4b", 0.5, 0.5, 0.5], ["Al", "8c", 0.25, 0.25, 0.25]], "relaxed_in": "r²SCAN", "starting_structure": "a calculated one from the Alexandria database"}, "values": {"filled_shells": {"Pd 4d": {"electrons_per_atom": 9.4, "centre_eV": -4.54, "lower_mark_eV": -6.4, "upper_mark_eV": -2.6}, "Cu 3d": {"electrons_per_atom": 9.7, "centre_eV": -4.1, "lower_mark_eV": -5.3, "upper_mark_eV": -3.1}, "Al 3p": {"electrons_per_atom": 2.4, "centre_eV": -4.49, "lower_mark_eV": -8.5, "upper_mark_eV": -0.9}}, "states_at_the_fermi_level_per_eV_per_atom": 0.2, "mean_states_per_eV_per_atom_in_ranges_from_the_fermi_level": {"−1.5 to 0 eV": 0.27, "−0.3 to 0 eV": 0.22, "0 to 0.3 eV": 0.19, "0 to 1.5 eV": 0.18}, "shares_at_the_fermi_level_percent": {"Al 3p": 56, "Pd 4d": 14, "Cu 3d": 7, "the rest": 23}, "states_at_the_fermi_level_per_eV_per_atom_of_its_element": {"Pd 4d": 0.11, "Cu 3d": 0.057, "Al 3p": 0.22}}, "ground_state": {"method": "r²SCAN", "program": "our DFT code", "energy_above_hull_meV_per_atom": 23, "magnetic_order": "none"}, "notes_on_the_results": {"notes": ["Within 1.5 eV of the Fermi level the density of states, per eV and atom and averaged over about 0.1 eV, is highest (0.37) at the lower end of that range. Within 1.5 eV of the Fermi level it is lowest (0.14) at +0.75 eV."]}, "run_times": {"this_property": ["Our DFT code, r²SCAN single point with density of states (4 atoms, 10×10×10 k-mesh, 19×19×19 k-mesh for the density of states): 8 s on 4 vCPUs (AMD EPYC)."]}}